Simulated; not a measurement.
{"formula": "TlTe2O6", "space_group": "Fd-3m", "property": "optical response and colour of a metal", "method": {"name": "r²SCAN", "program": "dft", "known_error": "In our tests on 21 metals, its reflectance near 633 nm missed the measured one by 4 percentage points in the median, but by 19 to 28 in copper, TiN and AuAl₂, and in an earlier test by 38 in VN."}, "notes": ["The spectrum is that of independent particles, without local fields or spin–orbit coupling. The free electrons' damping isn't calculated, but taken as 0.1 eV. The transitions between bands are smeared by 0.1 eV, and their lifetimes, which would smooth peaks and dips, are left out.", "A reflectance is a flat surface's at normal incidence, and the colour is that of its mirror reflection in daylight. They and ε are means over polarisations. The film is free-standing and has that mean ε, and the sunlight is AM1.5G. The sphere is far smaller than the wavelength, and a value for a range is a mean over photon energy. The dip is the lowest clear local minimum from 390 to 750 nm, and its place is only rough."], "caution": "Some of these results are doubtful; see the notes after them.", "values": {"unscreened_plasma_energy_of_free_electrons_eV": null, "lowest_plasmon_eV": null, "interband_onset_eV": null, "reflectance_percent": {"450 nm": 6, "550 nm": 1, "633 nm": 13, "650 nm": 21}, "permittivity_at_633_nm": {"ε1": 0.15, "ε2": 0.82}, "dip_in_reflectance": {"wavelength_nm": 560, "reflectance_percent": 1}, "interband_ε2": {"0.5 eV": 13, "0.75 eV": 12, "1 eV": 16, "1.25 eV": 9.2, "1.5 eV": 3.3, "2 eV": 0.71, "3 eV": 0.16, "5 eV": 2.0}, "colour_CIELAB": {"L*": 21, "a*": 34, "b*": -14, "C*": 36}, "sunlight_absorbed_by_an_opaque_piece_percent": 69, "daylight_through_a_10_nm_film_percent": 95, "absorption_of_a_small_sphere_in_water_um2_per_um3": {"400 to 700 nm": 5.5, "700 to 1350 nm": 27}, "mean_interband_ε2_from_800_to_2500_nm": 11}, "structure": {"origin_choice": 2, "cell": {"a": 10.394}, "sites": [["Tl", "8a", 0.125, 0.125, 0.125], ["Te", "16d", 0.5, 0.5, 0.5], ["O", "48f", 0.4317, 0.125, 0.125]], "relaxed_in": "r²SCAN", "starting_structure": "a calculated one from the Alexandria database"}, "ground_state": {"method": "r²SCAN", "program": "dft", "energy_above_hull_meV_per_atom": 24, "magnetic_order": "none"}, "notes_on_the_results": {"notes": ["In this method it is a semimetal, whose few free carriers depend on how the Fermi level is smeared. Their plasma energy comes out about 1.3 eV, which is too rough to count as a value, and the plasmon gets none either.", "Up to 8 eV, the mean ε₂ of the transitions between bands has a local peak of 17 at 1.0 eV. It is already over 1 at 0.3 eV, the lowest energy that is looked at, so no onset is given. But it falls under 1 higher up. Counting only energies below 5 eV, it stays there longest from 1.88 eV, and that stretch ends at 4.16 eV.", "Between 0.5 and 5 eV, a small sphere of it in water absorbs with its most prominent peak at 1.59 eV, where its cross-section for each volume is 58 μm² per μm³ and ε is −2.5 + 2.5i. The sphere's plasmon needs ε₁ near −3.5 and a small ε₂.", "The remaining notes are on the crystal's structure and ground state.", "The crystal lies 24 meV per atom above another structure of this formula, one built by analogy with a form of KTe₂O₆, in space group C2/m.", "The ground state's bands, in r²SCAN, touch or overlap only slightly, and that functional can close a real gap."]}, "run_times": {"this_property": ["r²SCAN single point with independent-particle optics (18 atoms, 5×5×5 k-mesh, 166 bands, k·p interpolation between the k-points): 40 s on 4 vCPUs (Intel Xeon)."]}}